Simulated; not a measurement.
{"formula": "LiRhGa2", "space_group": "Fm-3m", "property": "surface energy and work function", "of": {"face": "(1 1 0)", "termination": "LiRhGa2, with LiRhGa2 at 2.12 Å beneath it as cut"}, "method": {"name": "r²SCAN on a slab", "program": "dft", "known_error": "In our r²SCAN tests, work functions were 0.2 eV too low on average and up to 0.7 (37 faces of 16 crystals), and five elements' mean surface energies within 21% of measurement; compounds' are untested."}, "notes": ["The surface stress is rough: in our test on one face of a metal, it went from 0.8 to 1.9 N/m with the mesh and the thickness.", "The cut breaks 15.7 Ga–Ga (3.00 Å), 15.7 Li–Ga (2.60 Å), 15.7 Li–Rh (3.00 Å) and 15.7 Rh–Ga (2.60 Å) bonds per nm², for the two new faces together.", "The slab is bare and stoichiometric. A learned potential (PET-OMat) chose its cut and starting positions, from which r²SCAN relaxed it. A reconstruction may have been missed, and no other thickness was tried."], "values": {"surface_energy_J_per_m2": 1.03, "work_function_eV": 3.86, "tensile_surface_stress_averaged_over_directions_N_per_m": 2.5, "outer_atoms_move_out_from_slab_middle_A": {"Li": 0.85, "Rh": -0.11, "Ga": 0.02}}, "structure": {"cell": {"a": 6.007}, "sites": [["Li", "4a", 0, 0, 0], ["Rh", "4b", 0.5, 0.5, 0.5], ["Ga", "8c", 0.25, 0.25, 0.25]], "relaxed_in": "r²SCAN", "starting_structure": "a measured one from the Crystallography Open Database", "slab": {"atoms": 28, "thickness_A": 14.9, "surface_cell": {"a": 4.25, "b": 6.01, "gamma": 90.0}}}, "ground_state": {"method": "r²SCAN", "program": "dft", "energy_above_hull_meV_per_atom": 0, "magnetic_order": "none"}, "run_times": {"this_property": ["The learned potential PET-OMat, first guess at the structure, which DFT may not use (4 atoms): 8 s on 4 vCPUs (Intel Xeon).", "The learned potential PET-OMat, screening and relaxations of candidate slabs, 3 runs (at most 112 atoms): from 18 s (1 face) to 2.4 min (8 faces) on 16 vCPUs, summing to 3.5 min.", "r²SCAN relaxation in a fixed cell, 2 runs (cell with vacuum): 59 s (28 atoms, 54 k-points, 10 steps) and 89 s (40 atoms, 36 k-points, 7 steps) on 16 vCPUs (Intel Xeon).", "r²SCAN relaxation in a fixed cell, 2 runs (cell with vacuum, 5 steps): 50 s (16 atoms, 81 k-points) and 97 s (32 atoms, 45 k-points) on 4 vCPUs (Intel Xeon).", "r²SCAN single point, 2 runs (cell with vacuum): 21 s (28 atoms, 117 k-points) and 66 s (40 atoms, 81 k-points) on 16 vCPUs (Intel Xeon).", "r²SCAN single point, 6 runs: from 15 s (4 atoms, 3,211 k-points) to 2.5 min (32 atoms, 104 k-points, cell with vacuum) on 4 vCPUs, summing to 6.8 min.", "Together these used 2.6 vCPU-hours.", "These runs were for 4 cuts of its faces together."]}}